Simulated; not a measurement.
{"formula": "C7H11NO8Sr", "space_group": "P-1", "property": "band gap", "method": {"name": "HSE06, without phonons or spin–orbit coupling, but for the values that name the coupling", "program": "dft"}, "notes": ["HSE06's band edges were sought on its k-mesh, at points where the ground state's bands lie at or near their edges, and where its own levels pointed to a narrower gap. So a place that symmetry doesn't fix is usually taken from those bands, and is only rough.", "Coordinates of k are in the reciprocal axes of the conventional cell."], "structure": {"cell": {"a": 6.901, "b": 8.373, "c": 10.628, "alpha": 62.53, "beta": 73.43, "gamma": 71.05}, "sites": [["Sr", "2i", 0.2191, 0.4172, 0.0994], ["C", "2i", 0.2285, 0.088, 0.6883], ["C", "2i", 0.272, 0.6462, 0.5312], ["C", "2i", 0.3229, 0.5982, 0.7718], ["C", "2i", 0.376, 0.6735, 0.6117], ["C", "2i", 0.406, 0.1803, 0.6077], ["C", "2i", 0.4822, 0.7842, 0.3215], ["C", "2i", 0.4624, 0.2368, 0.4599], ["O", "2i", 0.0343, 0.2227, 0.042], ["O", "2i", 0.1344, 0.0562, 0.6207], ["O", "2i", 0.1504, 0.1391, 0.3336], ["O", "2i", 0.1724, 0.646, 0.2121], ["O", "2i", 0.1763, 0.5155, 0.8311], ["O", "2i", 0.1806, 0.0497, 0.8227], ["O", "2i", 0.43, 0.6154, 0.8414], ["O", "2i", 0.4855, 0.8084, 0.9957], ["N", "2i", 0.3249, 0.6996, 0.3893], ["H", "2i", 0.0381, 0.8796, 0.9023], ["H", "2i", 0.059, 0.0714, 0.3328], ["H", "2i", 0.0523, 0.7488, 0.1877], ["H", "2i", 0.1409, 0.1836, 0.9734], ["H", "2i", 0.1467, 0.1069, 0.4351], ["H", "2i", 0.1446, 0.5767, 0.5835], ["H", "2i", 0.2217, 0.6582, 0.2876], ["H", "2i", 0.3845, 0.7433, 0.072], ["H", "2i", 0.3979, 0.9042, 0.9256], ["H", "2i", 0.3817, 0.2122, 0.3994], ["H", "2i", 0.5205, 0.8237, 0.2062]], "relaxed_in": "r²SCAN+rVV10", "starting_structure": "a measured one from the Crystallography Open Database"}, "values": {"band_gap_eV": 4.85, "gap_type": "indirect", "valence_top_at": "zone-boundary point k = (0.5, 0.5, 0.5)", "conduction_bottom_at": "near k = (0.17, 0.07, 0.07)", "least_direct_gap_eV": 4.9, "least_direct_gap_at": "near k = (0.33, 0.33, 0.33)", "band_gap_with_spin_orbit_eV": 4.85}, "ground_state": {"method": "r²SCAN+rVV10", "program": "dft", "energy_above_hull_meV_per_atom": 113, "band_gap_eV": 3.9, "magnetic_order": "none"}, "notes_on_the_results": {"notes": ["Spin–orbit coupling doesn't change the gap in r²SCAN on this structure, and so is taken not to change HSE06's.", "The remaining notes are on the crystal's structure and ground state.", "Its volume ends 5% smaller than in the measured structure from which it began. The calculation leaves out thermal and zero-point expansion."], "on_the_method": {"known_error": "In our tests on crystals other than halides to which it gave 4 to 6 eV, HSE06 missed 14 measured band gaps by 0.4 eV on average, nearly always too narrow, and 28 edges of absorption by as much, either way."}}, "run_times": {"this_property": ["HSE06 single point with band energies (56 atoms, 18 k-points, bands at 8 k-points): 44 s on 32 vCPUs (AMD EPYC).", "r²SCAN single point, 2 runs (56 atoms): 11 s (24 k-points) and 29 s (90 k-points) on 16 vCPUs (AMD EPYC).", "r²SCAN single point with band energies, 3 runs (56 atoms, 24 k-points): from 13 s (bands at 15 k-points) to 33 s (bands at 94 k-points) on 16 vCPUs (AMD EPYC), summing to 61 s.", "r²SCAN+SOC single point with band energies (56 atoms, 24 k-points, with a search for the band edges over many further k-points): 37 s on 16 vCPUs (AMD EPYC).", "Together these used 60 vCPU-minutes.", "Of these, the runs added for a study of the band edges with spin–orbit coupling (methods run: r²SCAN, r²SCAN+SOC) used 37 vCPU-minutes.", "A calculation may also rest on runs that weren't added for it."]}}